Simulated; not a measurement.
{"formula": "K4P2O7", "space_group": "P6_3/mmc", "property": "spin–orbit splittings at the band edges", "method": {"name": "r²SCAN with spin–orbit coupling", "program": "dft", "known_error": "In our tests on 11 semiconductors with no atom heavier than tellurium, r²SCAN's split-off energies were typically 5% under the measured ones (in Carrier and Wei, arXiv:cond-mat/0403409), while its gaps are usually too narrow, and its spin splittings have had only one test against measurement (Sakano et al., arXiv:1205.3005)."}, "notes": ["The bands, and so the gap, were made self-consistent with spin–orbit coupling, with no atom moved.", "The crystal has an inversion, which with time reversal keeps every level twofold, so no band's spins are split.", "The remaining notes are on the crystal's structure and ground state.", "A real form can lie above another if it is made at high pressure or temperature. DFT can also misrank two forms, as r²SCAN puts rutile above anatase, and hcp Co above bcc.", "The gap in r²SCAN is typically 20 to 30% too narrow, by our tests."], "caution": "The crystal's structure or ground state is in some doubt; see the notes after the results.", "structure": {"cell": {"a": 5.917, "c": 14.883}, "sites": [["K", "2a", 0, 0, 0], ["K", "2b", 0, 0, 0.25], ["K", "4f", "1/3", "2/3", 0.5794], ["P", "4f", "1/3", "2/3", 0.1421], ["O", "2c", "1/3", "2/3", 0.25], ["O", "12k", 0.1909, 0.3818, 0.1136]], "relaxed_in": "r²SCAN", "starting_structure": "a calculated one from the Materials Project"}, "values": {"r²SCAN_gap_without_the_coupling_eV": 4.42, "r²SCAN_gap_with_the_coupling_eV": 4.42, "valence_top_at": "Γ", "conduction_bottom_at": "Γ", "valence_spin_splitting_meV": 0, "valence_spin_splitting_coefficient_α_eV_Å": 0, "conduction_spin_splitting_meV": 0, "conduction_spin_splitting_coefficient_α_eV_Å": 0}, "ground_state": {"method": "r²SCAN", "program": "dft", "energy_above_hull_meV_per_atom": 23, "magnetic_order": "none"}, "notes_on_the_results": {"notes": ["Without the coupling, neither edge is a threefold level that lies clear of the other bands, so no split-off energy is given.", "The remaining notes are on the crystal's structure and ground state.", "The crystal lies 23 meV per atom above another structure of this formula, one built by analogy with a form of K₃LiP₂O₇, in space group C2."]}, "run_times": {"this_property": ["r²SCAN+SOC single point with band energies (26 atoms, 32 k-points, with a search for the band edges over many further k-points): 29 s on 16 vCPUs (AMD EPYC)."]}}